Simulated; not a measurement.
{"title": "H• breaking the Si–Si dimer bond of (*Si)₂(*SiH)SiH, on Si(100)-(2×1), with one H on each dimer atom (doped with P)", "sort": "a radical's attack on a dimer bond", "process": "chemical etching, by neutral molecules or atoms in a vacuum, with no ions, light or solvent", "equation": "(*Si)₂(*SiH)SiH + H(g) → (*Si)₂SiH₂ + *SiH", "notation": "A star marks an atom that is bound to the rest of the solid, a dot a dangling bond, and (g) one molecule or atom in the gas.", "surface": "Si(100)-(2×1), with one H on each dimer atom. P took the place of one Si atom below the surface, two bonds from the reacting atom. The cell is neutral.", "molecules": ["H, hydrogen atom"], "series": [{"series": "A radical breaks one of a surface atom's bonds (the etchant: H; the surface: Si(100)-(2×1), with one H on each dimer atom; the site: 1; the atom's end groups: H; the atom's bonds to the solid: 3; the atom that the radical attacks: the reacting one; the dopant: P; the kind of bond: one to the solid)", "what_changes": "the bond", "here": "to *SiH (a dimer bond)"}, {"series": "A radical breaks one of a surface atom's bonds (the etchant: H; the surface: Si(100)-(2×1), with one H on each dimer atom; the site: 1; the bond: to *SiH (a dimer bond); the atom's end groups: H; the atom's bonds to the solid: 3; the atom that the radical attacks: the reacting one)", "what_changes": "the dopant", "here": "P"}], "method": {"slab": "The slab was cut from the bulk crystal, with 7 atomic layers and an H-capped back. The lowest 2 layers and their H are held. For this record DFT relaxed all but the 32 held atoms of the slab's 80 (Si₅₅PH₂₄), in a periodic cell of 10.87 by 10.87 Å at 90° (1.18 nm²) that is 25 Å high. The cell's sides and the held atoms' places were set beforehand, with our DFT code, another plane-wave PAW code.", "dft": "Plane-wave PAW DFT in VASP 6.6.1, with a cutoff of 500 eV, a 2×2 mesh of k-points shifted from Γ by 0.5 and 0.5 of a step, Gaussian smearing of 0.01 eV and a dipole correction. Each gas is one molecule in a box, at the same cutoff. The PAW datasets are VASP's H_GW, P_h and Si, whose projectors are applied in real space on slabs. Structures were converged on r²SCAN+rVV10's own forces, to 0.03 eV/Å unless a doubt says otherwise, by our optimiser, in which a learned potential only chooses the next point. Each energy is then a single point from a fresh start, with its total moment held at a whole number. Where a closed shell on a slab had orbitals that polarise easily, or a narrow gap, a start with opposed moments was tried too, and a triplet if that won, if the gap was narrow or, in r²SCAN+rVV10, if one atom had filled and empty levels close together. A molecule with a small gap was tried at other total moments. Other methods began from r²SCAN+rVV10's moments, and on a slab kept an open shell's total. The lowest state is given, and that search can miss a lower one. The values in HSE06-D3(BJ), rev-vdW-DF2 and RPBE are such single points on r²SCAN+rVV10's structures, and not those methods' own minima or saddles. RPBE has no dispersion term, so can put a state that dispersion binds, as it does a large adsorbed molecule, far too high. Short launches in RPBE start each run, seed its spins, and print the charges of r²SCAN+rVV10's orbitals, which they then hold still. Their energies and forces, of which VASP can warn, aren't used. HSE06's exact exchange is on VASP's coarser grid (PRECFOCK = Fast), which by an estimate puts about 1% of such cases off by 0.02 to 0.05 eV, or over 10% of a small value.", "search": "Paths were searched with the potential PET-MAD (PET-MAD-S 1.6, learned from r²SCAN without spin), with D3(BJ) added. From 1 choice of reacting atoms it relaxed 100 poses with the bonds half made, tried to climb from 9 of them to saddles, and drove the bonds from 26 other starts, and found 1 path. The lowest paths, if any, were then tried in DFT. A lower path, or another reaction altogether, may exist. Any barrier between the gas and the path's start wasn't searched for in DFT. Beside those counts, a second search from 26 new starts, with another learned potential, offered DFT one further path. Paths that begin after some other reaction were refused. That was so for 9 of the first search's tries, so another reaction may come first. The lowest product was also sought by a second search, from new starts. Products with no other broken bond were also sought from every side of the bond. DFT's best path from those searches began with the radical already bound, with its top at -1.44 eV from the reactants apart in r²SCAN+rVV10. In a further try DFT led the etchant to the bond along 5 open lines, which PET-MAD had helped to choose. On a line, one of the etchant's atoms was held near points 0.2 Å apart while the rest relaxed roughly, and was then let go. Saddles were sought freely from the humps of any line that ended as asked. Of 5 starts, 2 gave the step's new bonds with no other change, and 3 took the etchant to another atom or bond. The path that is given came from that try.", "zero_point_terms": "They are harmonic, from the vibrations of 9 atoms at and around the reacting bonds, with all the others held. DFT's are from central differences of 0.03 Å, which soften the turning of an X–H, so that a free H₂'s or HF's reads up to about 200i cm⁻¹. "}, "known_errors": ["For five abstractions of H from silanes and germane by H or Br atoms in the gas, whose measured activation energies are 0.03 to 0.22 eV, r²SCAN+rVV10 and HSE06-D3(BJ) gave no barrier, and CCSD(T) on r²SCAN+rVV10's paths was 67% too low, so all missed our mark. The highest step of one atom's removal didn't predict the measured activation energies of eight whole etches of Si and SiO₂, and missed our mark. Three of those, all by halogens or their atoms, had a stage for which no path to a stable product was found, and the other five were off by 0.8 eV on average (about 80%). These checks, and any counts of repeated searches, are from calculations in our DFT code, another code. The quickest 26 of 28 steps that were searched afresh in both codes had the same sort of outcome, though in one a search found only a part of the path. Their r²SCAN+rVV10 barriers and other energies differed by a mean 0.018 eV (under 2%), and by at most 0.05 eV but for two reaction energies (0.13 and 0.28 eV), whose searches probably found different products. The other 2 weren't compared.", "In a random 44 steps with a whole barrier, a harder search from another seed moved that by a mean 0.04 eV (3%), and lowered no highest saddle by over 0.05 eV, but in two it found only a barrier 0.3 or 0.5 eV (5 or 48%) higher. Of eight with a partial or stray path, it lowered one by 1.05 eV (75% of those barriers' mean). Of 11 with no barrier, it gave a saddle in one. ", "Energies are electronic ones, extrapolated to no smearing, with no zero-point, thermal or entropy terms and no spin–orbit coupling. They hold for this slab and coverage, and the slab's size wasn't varied for this case.", "One dopant atom in so small a slab is very heavy doping (about 2% of its Si atoms), with no depletion layer. Where its carrier leaves the band for the reacting site, the k-mesh is coarse: in our DFT code a finer one lowered two such barriers on B-doped Si by 0.09 eV (6%). "], "doubts": ["Semilocal DFT spreads an unpaired electron too widely, which usually lowers a radical's barriers, and can remove them.", "This is the flat monohydride, whereas a wafer that was last cleaned in HF is rougher and richer in H.", "Some of these results are doubtful; see the notes after them."], "reacting_bonds": {"mechanism_searched": "The radical binds to the reacting Si atom, and the bond parts. An attack on the bond's other atom is another step.", "site_and_mechanism": "directly", "bonds_to_form": ["Si49–H81"], "bonds_to_break": ["Si49–Si52"]}, "outcome": "No barrier was found along this path. DFT followed it to the reacted state. It starts 0.05 eV below the reactants apart, with the gas's nearest atom 2.4 Å from one of the surface's. The etchant was led in along one line, and was let go 1.9 Å from the atom at which it was aimed. From any point to a later one the energy rose by no more than 0.01 eV. The radical can also rest as the adsorbed complex, and the barrier from that is unknown. A free etchant may well be drawn to another atom first.", "values": [{"quantity": "barrier from the path's start to its end", "definition": "No saddle was found, in r²SCAN+rVV10. The other methods didn't test that.", "eV": {"r²SCAN+rVV10": 0.0}}, {"quantity": "adsorption energy", "definition": "The energy of the adsorbed complex less that of the reactants apart. It's negative where the gas binds, before it reacts. Only places near the reacting sites were searched. Here the adsorbed radical has already lost most of its spin, and so is chemically bound.", "eV": {"r²SCAN+rVV10": -1.31, "HSE06-D3(BJ)": -1.33, "rev-vdW-DF2": -1.48, "RPBE": -1.29}, "agreement": "The slab's 3 methods with dispersion agree on the sign, and span 0.17 eV, or 13% of r²SCAN+rVV10's value. RPBE, without dispersion, has the same sign as r²SCAN+rVV10.", "zero_point_term_to_add_eV": {"r²SCAN+rVV10": 0.06}}, {"quantity": "reaction energy", "definition": "The energy of the path's end less that of the reactants apart. It's negative where the step releases energy. The product is the minimum in which this path ends, and may not be the lowest.", "eV": {"r²SCAN+rVV10": -1.84, "HSE06-D3(BJ)": -1.83, "rev-vdW-DF2": -2.01, "RPBE": -1.74}, "agreement": "The slab's 3 methods with dispersion agree on the sign, and span 0.18 eV, or 10% of r²SCAN+rVV10's value. RPBE, without dispersion, has the same sign as r²SCAN+rVV10.", "zero_point_term_to_add_eV": {"r²SCAN+rVV10": 0.17}}, {"quantity": "reaction energy to the lowest product found", "definition": "The same equation's energy, to the lowest product of a separate search over sites and conformers, which a learned potential proposed and DFT relaxed. No path to that product was calculated. This case's series take this value. Its route or site: directly. In it Si49 is bonded to H81, H73, Si48 and Si41; Si52 is bonded to H76, Si44 and Si43; H81 is bonded to Si49.", "eV": {"r²SCAN+rVV10": -1.91, "HSE06-D3(BJ)": -1.86, "rev-vdW-DF2": -2.08, "RPBE": -1.82}, "agreement": "The slab's 3 methods with dispersion agree on the sign, and span 0.22 eV, or 12% of r²SCAN+rVV10's value. RPBE, without dispersion, has the same sign as r²SCAN+rVV10."}], "notes": ["HSE06-D3(BJ)'s values, and any that build on them, are less sure for the surface before the step, where r²SCAN+rVV10's gap is under 0.3 eV, since exact exchange on so few k-points can open a false gap."], "states": {"about": "All of these are r²SCAN+rVV10's, unless a key names another method. An atom's number is its place in the cell, and a bonded neighbour is any atom within about 1.3 times the sum of the covalent radii, which at a saddle can be a mere contact. Energies count from the surface before the step, with any arriving gas far away. Stiff vibrations are the harmonic ones above 1300 cm⁻¹, of the atoms around the reacting bonds alone. An atom's moment is that within its Voronoi cell. A slab's gap and edges are those of the whole thin slab at its k-points, surface states and underside included, so they aren't the material's own. Those points omit Γ, so they can overstate even the slab's gap, and serve only to compare states. The dipole is the whole cell's, and is positive where its positive end is on top. Bader's charges are left out where their basins were doubtful, and on a slab with covalent bonds between like atoms, where their signs can mislead. Hirshfeld's are on another scale, and are usually several times smaller. ", "in_order": [{"state": "the surface before the step", "is": "a minimum", "lengths_Å": {"Si49–Si52": 2.39}, "stiff_vibrations_per_cm": [2155, 2161], "bonded_neighbours_Å": {"Si49": "H73 1.49, Si48 2.34, Si41 2.35, Si52 2.39", "Si52": "H76 1.49, Si43 2.34, Si44 2.35, Si49 2.39"}, "hirshfeld_charges_e": {"Si49": 0.07, "Si52": 0.07}, "moments_muB": {"cell": 1.0}, "gap_eV": {"r²SCAN+rVV10": 0.0, "HSE06-D3(BJ)": 0.0}, "dipole_e_Å": 0.07}, {"state": "the arriving gas", "is": "an atom of H", "bonded_neighbours_Å": {"H81": "none"}, "hirshfeld_charges_e": {"H81": 0.0}, "moments_muB": {"molecule": 1.0, "H81": 1.0}}, {"state": "the adsorbed complex", "is": "a minimum off the path, the lowest that was found with the gas whole, which may lie at another site", "energy_eV": -1.31, "lengths_Å": {"H81–Si53": 2.25, "H81–Si52": 2.26}, "stiff_vibrations_per_cm": [2173, 2178], "bonded_neighbours_Å": {"Si52": "H76 1.49, Si44 2.34, Si49 2.35, Si43 2.38", "Si53": "H77 1.49, Si44 2.34, Si50 2.34, Si45 2.38", "H81": "none"}, "hirshfeld_charges_e": {"Si52": 0.07, "Si53": 0.07, "H81": -0.1}, "gap_eV": {"r²SCAN+rVV10": 0.92, "HSE06-D3(BJ)": 1.25}, "dipole_e_Å": -0.13}, {"state": "the path's start", "is": "no minimum, but the outer end of the line along which the etchant was led", "energy_eV": -0.05, "lengths_Å": {"Si49–H81": 3.72, "Si49–Si52": 2.39}}, {"state": "the path's end", "is": "a minimum", "energy_eV": -1.84, "lengths_Å": {"Si49–H81": 1.51, "Si49–Si52": 3.47}, "stiff_vibrations_per_cm": [2038, 2066, 2235], "bonded_neighbours_Å": {"Si49": "H73 1.48, H81 1.51, Si48 2.34, Si41 2.35", "Si52": "H76 1.52, Si44 2.34, Si43 2.35", "H81": "Si49 1.51"}, "hirshfeld_charges_e": {"Si49": 0.12, "Si52": -0.06, "H81": -0.09}, "gap_eV": {"r²SCAN+rVV10": 1.02, "HSE06-D3(BJ)": 1.41}, "dipole_e_Å": -0.18}]}, "structures": {"about": "Positions in Å of the reacting groups and the atoms that hold them, with the vacuum along +z. The minima and saddles are r²SCAN+rVV10's. The slab is periodic in its plane, so two bonded atoms may be printed a cell apart.", "the path's start": "Si41 4.18 6.70 13.60; Si43 4.00 1.43 13.69; Si44 6.70 4.17 13.60; Si48 1.43 4.00 13.69; Si49 3.24 4.93 14.84; Si52 4.93 3.24 14.84; H73 2.93 5.41 16.22; H76 5.41 2.93 16.22; H81 1.17 5.78 17.82", "the path's end": "Si41 4.15 6.72 13.68; Si43 4.10 1.46 13.78; Si44 6.65 4.07 13.72; Si48 1.42 4.02 13.74; Si49 2.59 5.60 15.02; Si52 5.03 3.14 15.13; H73 3.02 5.24 16.39; H76 6.02 2.36 15.97; H81 1.58 6.71 15.16"}, "notes_on_the_results": {"doubts": ["In the surface before the step the slab has no gap over its k-points, as where a carrier spreads through it, so its total moment is only the one that was imposed. "]}, "run_times": ["r²SCAN+rVV10 relaxation in VASP, with the learned potential PET-MAD choosing the steps (80 atoms): 1,114 s on 16 vCPUs (AMD EPYC).", "r²SCAN+rVV10 single point in VASP, after a rough start in RPBE, 12 runs (80 to 81 atoms): 386 to 2,268 s each on 32 vCPUs (AMD EPYC, Intel Xeon).", "search for the step's paths with the learned potential PET-MAD and D3(BJ) (81 atoms): 1,565 s on 16 vCPUs (Intel Xeon).", "starts for a second search with the learned potential PET-MAD and D3(BJ) (81 atoms): 126 s on 8 vCPUs (AMD EPYC).", "searches for saddles and their ends with a learned potential, and not DFT (81 atoms): 61 s on one shared H100.", "single points on a second search's paths with the learned potential PET-MAD and D3(BJ) (81 atoms): 56 s on 4 vCPUs (AMD EPYC).", "r²SCAN+rVV10 relaxation in VASP, with the learned potential PET-MAD choosing the steps, 6 runs (80 to 81 atoms): 594 to 4,057 s each on 32 vCPUs (AMD EPYC).", "r²SCAN+rVV10 relaxation of a molecule in VASP, with the learned potential PET-MAD choosing the steps (1 atoms): 103 s on 8 vCPUs (AMD EPYC).", "r²SCAN+rVV10 single point of a molecule in VASP, after a rough start in RPBE (1 atoms): 146 s on 8 vCPUs (AMD EPYC).", "r²SCAN+rVV10 search for saddles and their ends in VASP, with the learned potential PET-MAD choosing the steps (81 atoms): 10,992 s on 32 vCPUs (AMD EPYC).", "search for the lowest product with the learned potential PET-MAD and D3(BJ) (81 atoms): 222 s on 16 vCPUs (AMD EPYC).", "first guesses at the step's saddles with the learned potential PET-MAD and D3(BJ) (81 atoms): 81 s on 16 vCPUs (Intel Xeon).", "relaxations with a learned potential, and not DFT (81 atoms): 23 s on one shared H100.", "checks of the proposed structures with the learned potential PET-MAD and D3(BJ) (81 atoms): 15 s on 8 vCPUs (Intel Xeon).", "rev-vdW-DF2 single point in VASP, after a rough start in RPBE, 7 runs (80 to 81 atoms): 213 to 332 s each on 16 vCPUs (AMD EPYC, Intel Xeon).", "RPBE single point in VASP, after a rough start in RPBE, 7 runs (80 to 81 atoms): 106 to 268 s each on 16 vCPUs (AMD EPYC).", "HSE06-D3(BJ) single point in VASP, after a rough start in RPBE, 7 runs (80 to 81 atoms): 619 to 1,783 s each on 32 vCPUs (AMD EPYC, Intel Xeon).", "rev-vdW-DF2 single point of a molecule in VASP, after a rough start in RPBE (1 atoms): 72 s on 8 vCPUs (AMD EPYC).", "RPBE single point of a molecule in VASP, after a rough start in RPBE (1 atoms): 32 s on 8 vCPUs (Intel Xeon).", "HSE06-D3(BJ) single point of a molecule in VASP, after a rough start in RPBE (1 atoms): 55 s on 8 vCPUs (AMD EPYC).", "r²SCAN+rVV10 force constants by finite differences in VASP, 6 runs (80 to 81 atoms): 3,256 to 7,086 s each on 32 vCPUs (AMD EPYC).", "r²SCAN+rVV10 force constants by finite differences in VASP (1 atoms): 307 s on 8 vCPUs (AMD EPYC).", "search for open lines to the bond with the learned potential PET-MAD and D3(BJ) (81 atoms): 286 s on 16 vCPUs (AMD EPYC).", "r²SCAN+rVV10 search for a direct attack in VASP, with the learned potential PET-MAD choosing the steps, 5 runs (81 atoms): 5,794 to 27,627 s each on 32 vCPUs (AMD EPYC, Intel Xeon).", "search for an intact product with the learned potential PET-MAD and D3(BJ) (81 atoms): 288 s on 16 vCPUs (AMD EPYC)."]}